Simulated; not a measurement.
{"formula": "Mn7Co", "space_group": "Im-3m", "property": "magnetic ground state among collinear orders", "method": {"name": "r²SCAN", "program": "dft", "known_error": "On metals of V to Ni other than oxides and halides in our tests, it told rightly whether a magnet has a net moment or is an antiferromagnet in 82 of 96, made strong magnets' net moments 14% too large on average, and gave moments to 13 of 22 that have no magnetic order. Its competing phases and elements may have used one too. Put on one zero, their energies agreed within 0.13 meV per atom in nine of ten, but about one magnetic run in fifty ended in another state."}, "notes": ["The moments are spins alone, and a site's is that within a sphere whose radius is about 0.4 of its atom's shortest bond.", "A label such as Mn1 counts that element's sites, in the structure's order.", "The polarisation is averaged over about 0.1 eV.", "Moments that are too large can reverse the polarisation's sign, as they do in iron.", "r²SCAN puts the magnetic metals Cr, Fe and Co too low in energy beside many of their compounds, so one that has been made can seem unstable, most of all where that element is among its competing phases.", "In our tests r²SCAN made most magnetic metals' net moments too large, a few by over half. A weak moment can be several times too large, and even a large one may not be real.", "r²SCAN's large moments on Mn made several metals' volumes over 5% too large in our tests."], "caution": "Some of these results are doubtful; see the notes after them.", "values": {"magnetic_order": "ferrimagnetic", "kind_of_order_is_decided_in_this_method": true, "net_moment_μB_per_formula_unit": 5.7, "magnetisation_T": 0.6, "site_moments_μB": {"Mn1": -3.61, "Mn2": 3.7, "Co": 1.8}, "spin_polarisation_at_fermi_level_percent": 19, "list_of_orders": [{"order": "the ground state's order (spins opposed in all of the Mn1–Mn2 pairs at 2.62 Å, none of the Mn1–Mn1 pairs at 3.03 Å and all of the Co–Mn1 pairs at 3.03 Å)", "energy_meV_per_magnetic_atom": -246}, {"order": "spins opposed in 7/12 of the Mn1–Mn2 pairs at 2.62 Å, 1/3 of the Mn1–Mn1 pairs at 3.03 Å and 1/3 of the Co–Mn1 pairs at 3.03 Å", "energy_meV_per_magnetic_atom": -174}, {"order": "spins opposed in 3/4 of the Mn1–Mn2 pairs at 2.62 Å, 1/3 of the Mn1–Mn1 pairs at 3.03 Å and 2/3 of the Co–Mn1 pairs at 3.03 Å", "energy_meV_per_magnetic_atom": -162}, {"order": "parallel spins", "energy_meV_per_magnetic_atom": 0}]}, "structure": {"cell": {"a": 6.062}, "sites": [["Mn", "6b", 0, 0.5, 0.5], ["Mn", "8c", 0.25, 0.25, 0.25], ["Co", "2a", 0, 0, 0]], "relaxed_in": "r²SCAN", "starting_structure": "a calculated one from the Alexandria database"}, "ground_state": {"method": "r²SCAN", "program": "dft", "energy_above_hull_meV_per_atom": 66}, "notes_on_the_results": {"notes": ["By their coarse meshes of k-points, the list's energies can be several meV off.", "The crystal's relaxation moved far from the starting structure.", "The crystal's relaxation began in space group Fm-3m with 8 atoms in the primitive cell, and didn't keep that symmetry.", "Spins are opposed in all of the Mn1–Mn2 pairs at 2.62 Å and in all of the Co–Mn1 pairs at 3.03 Å.", "This is the lowest state found from 54 collinear starts. The list's distances and energies, per Mn or Co atom, are from rougher runs with fewer k-points, on one structure close to the final one. With the two compared states relaxed and with the full k-points, this state lies 199 meV per Mn or Co atom below parallel spins. The comparison of the orders leaves out another run of the search, which is ferrimagnetic, with a net 9.9 μB per formula unit, and lies 19.1 meV per Mn or Co atom above this state, though it may have another k-mesh. The list leaves out further states, from −100 up."]}}